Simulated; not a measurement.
{"formula": "Mg6AuGa2", "space_group": "P-62m", "property": "relaxed structure and formation energy", "method": {"name": "r²SCAN", "program": "dft", "known_error": "On alloys and other crystals with few anions or none in our tests, it missed measured formation enthalpies by 0.05 eV per atom and volumes by 1.5% on average. Its competing phases and elements may have used any of our builds. Put on one zero, their energies agreed within 0.13 meV per atom in nine of ten, but about one magnetic run in fifty ended in another state."}, "notes": ["A learned potential took the relaxation's first steps, and DFT finished it. No distortion of lower symmetry was looked for, except any that an order of spins or orbitals brings, so the crystal may be unstable against one.", "The values with spin–orbit coupling rest on a further run, with no atom moved. All the others leave it out.", "The hull is built from a list of measured and predicted phases of these elements, in the same method. Most of those were relaxed by a learned potential and then loosely by DFT, which in a few left the potential's cell as it was.", "In our tests the cohesive energies of 22 transition metals missed by 0.4 eV per atom on average, and a compound carries its elements' errors in proportion.", "The states at the Fermi level are averaged over about 0.1 eV.", "A label such as Mg1 counts that element's sites, in the structure's order.", "The formation energy is relative to hcp Mg, fcc Au and α-Ga.", "Our list of phases has no other structure of this formula, so none was compared."], "structure": {"cell": {"a": 7.761, "c": 3.374}, "sites": [["Mg", "3f", 0.3802, 0, 0], ["Mg", "3g", 0.7255, 0, 0.5], ["Au", "1a", 0, 0, 0], ["Ga", "2d", "1/3", "2/3", 0.5]], "relaxed_in": "r²SCAN", "before_relaxation": {"source": "a calculated one from the Alexandria database", "space_group": "P-62m", "cell": {"a": 7.776, "c": 3.46}, "sites": [["Mg", "3f", 0.382, 0, 0], ["Mg", "3g", 0.7259, 0, 0.5], ["Au", "1a", 0, 0, 0], ["Ga", "2d", "1/3", "2/3", 0.5]]}}, "values": {"formation_energy_eV_per_atom": -0.277, "energy_above_hull_meV_per_atom": 5, "cohesive_energy_eV_per_atom": 2.43, "band_gap_eV": 0.0, "states_at_fermi_level_per_eV_per_atom": 0.35, "unenhanced_sommerfeld_coefficient_mJ_per_K2_per_mol_of_atoms": 0.83, "density_g_per_cm3": 4.55, "volume_Å3_per_atom": 19.55, "magnetic_order": "none", "formation_energy_with_spin_orbit_eV_per_atom": -0.284, "band_gap_with_spin_orbit_eV": 0.0, "states_at_fermi_level_with_spin_orbit_per_eV_per_atom": 0.36, "dimensions_of_bonding": 3, "is_polar": false, "nearest_neighbours_Å": {"Mg–Au": 2.72, "Mg–Ga": 2.84}, "neighbours": {"Mg1": "1 Au at 2.95 Å, 4 Ga at 2.95 Å and 8 Mg (4 at 3.13, 2 at 3.17 and 2 at 3.37 Å)", "Mg2": "2 Au at 2.72 Å, 2 Ga at 2.84 Å and 8 Mg (4 at 3.13, 2 at 3.17 and 2 at 3.37 Å)", "Au": "9 Mg (6 at 2.72 and 3 at 2.95 Å)", "Ga": "9 Mg (3 at 2.84 and 6 at 2.95 Å)"}, "shortest_distances_of_other_pairs_Å": {"Au–Au": 3.37, "Ga–Ga": 3.37}, "lowest_mixture_of_other_formulas": [{"formula": "Mg3Au", "space_group": "P6_3cm", "share_of_atoms": 0.444, "formation_energy_eV_per_atom": -0.434, "structure_is_from": "the Materials Project"}, {"formula": "Mg2Ga", "space_group": "P-62c", "share_of_atoms": 0.333, "formation_energy_eV_per_atom": -0.154, "structure_is_from": "the Materials Project"}, {"formula": "MgGa", "space_group": "Cmcm", "share_of_atoms": 0.222, "formation_energy_eV_per_atom": -0.173, "structure_is_by_analogy": true}], "energy_above_that_mixture_meV_per_atom": 5}, "notes_on_the_results": {"notes": ["The relaxed crystal is itself among the listed phases, one from Alexandria.", "No lower state came from starting with parallel or opposed spins."]}, "run_times": {"relaxation_and_ground_state": ["The learned potential PET-MAD, first guess at the structure, which DFT may not use (9 atoms): 17 s on 4 vCPUs (AMD EPYC).", "r²SCAN single point, 9 runs: from 8 s (9 atoms, 250 k-points, light settings) to 35 s (18 atoms, 5×5×5 k-mesh, spin-polarised, light settings) on 4 vCPUs (AMD EPYC), summing to 3.0 min.", "r²SCAN single point (18 atoms, 180 k-points, spin-polarised, light settings): 24 s on 16 vCPUs (AMD EPYC).", "r²SCAN relaxation (9 atoms, 275 k-points, 5 steps): 19 s on 4 vCPUs (AMD EPYC).", "r²SCAN relaxation (9 atoms, 735 k-points, 6 steps): 15 s on 16 vCPUs (AMD EPYC).", "r²SCAN single point with band energies (9 atoms, 300 k-points, bands at 140 k-points): 9 s on 16 vCPUs (AMD EPYC).", "r²SCAN single point with density of states (9 atoms, 144 k-points, 1,152-point k-mesh for the density of states): 19 s on 4 vCPUs (AMD EPYC).", "r²SCAN+SOC single point with density of states (9 atoms, 144 k-points, 1,152-point k-mesh for the density of states): 19 s on 16 vCPUs (AMD EPYC).", "Together these used 34 vCPU-minutes."]}}